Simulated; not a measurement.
{"material": "amorphous In₄₈Ga₃₆Sn₁₆ oxide", "family": "amorphous oxide semiconductors", "design": {"base": "In", "second": "Sn", "second_percent": 16, "third": "Ga", "third_percent": 36, "fourth": null, "fourth_percent": 0}, "nominal_atomic_percent": {"Ga": 13.95, "In": 18.6, "O": 61.24, "Sn": 6.2}, "method": "One cell of this glass, which learned potentials quenched from the melt and DFT then relaxed. One cell's values scatter about the glass's. Springs kept the hot anions from pairing. So fast a quench leaves more disorder than a real glass has, and the composition may really crystallise or unmix. VASP then calculated the cells in r²SCAN+rVV10 at one k-point, without spin. A cell counts as relaxed if no force is over 0.15 eV/Å. A learned potential proposes how the ions follow a strain or a field, and directions in which it slides are pinned. That can leave one cell's modulus a fifth too high. The moduli are Voigt's averages, an upper bound. Neighbours are counted within 1.32 times the cation's usual distance to its three nearest anions, and their means are over the cations. The mean bond length averages each kind of bond's median. The formation energy is from the elements' crystals and molecules, whose runs had their own cutoff and k-meshes, with no correction. The electrons' responses are plain r²SCAN's. ε∞ is from our DFT code, by perturbation theory on a 3×3×3 mesh, with the cells as VASP had relaxed them. The ions' part of κ is VASP's, with Born charges from a finite field at one k-point. The spectrum is VASP's, of independent electrons on a 3×3×3 mesh, with the empty bands raised by HSE06's shift. Tauc's line is fitted where α is 30,000 to 200,000 per cm, and no gap is given where it ends well below the cells' lowest transitions. The index is at 633 nm, from our DFT code's ε∞, with that spectrum's dispersion.", "check_against_measurements": {"summary": "Against measurements on dense films and bulk glasses of oxides and oxynitrides, this method's mean error, and its root-mean-square error in a change, were: density 1% low and 5% (45 cases); Young's modulus 18% low and 21% (29 cases); index 1% high and 3% (34 cases); dielectric constant κ 3% low and 37% (76 cases); Tauc gap 13% low and 23% (31 cases, and 1 with no value). Over amorphous materials of all sorts, they were 1% high and 2% for 50 bond lengths, and 1% high and 13% for 53 coordination numbers. No formation energy or thermal conductivity was compared. Those cases had ε∞ from VASP's finite field at one k-point, so the index and κ with our DFT code's ε∞ haven't been compared with measurements.", "properties": {"density": {"bar": "met", "least_change_taken_as_resolved": "12%"}, "Young's modulus": {"bar": "missed, with an error in a change of 21% (23% among films), against a bar of 11% and 64% for predicting no change", "least_change_taken_as_resolved": "26%"}, "refractive index": {"bar": "missed, with an error in a change of 4.1% among films, against a bar of 3.5% and 19% for predicting no change", "least_change_taken_as_resolved": "7%"}, "dielectric constant κ": {"bar": "missed, with an error in a change of 37% (45% among films), against a bar of 15% and 90% for predicting no change", "least_change_taken_as_resolved": "57%"}, "mean bond length": {"bar": "missed, with an error in a change of 2.7% among films, against a bar of 2% and 22% for predicting no change", "least_change_taken_as_resolved": "4%"}, "mean coordination number": {"bar": "missed, with an error in a change of 13% (15% among films), against a bar of 10% and 69% for predicting no change", "least_change_taken_as_resolved": "17%"}}}, "atoms_in_the_cell": {"Ga": 13, "In": 19, "O": 60, "Sn": 6}, "density_g_per_cm3": 6.328, "youngs_modulus_gpa": 118.398, "mean_coordination": 5.342, "mean_bond_length_angstrom": 2.063, "formation_energy_ev_per_atom": -1.847, "static_dielectric_constant": 13.775, "refractive_index": 2.094, "bulk_modulus_gpa": 112.279, "shear_modulus_gpa": 44.704, "electronic_dielectric_constant": 4.174, "hse06_gap_between_levels_at_gamma_ev": 2.431, "failures": [], "structure_from_the_learned_potential": {"cubic_cell_side_angstrom": 10.786, "positions_angstrom": {"Ga": [[9.002, 6.789, 10.691], [8.493, 3.576, 10.248], [1.109, 8.743, 5.052], [4.299, 4.445, 6.999], [3.358, 7.088, 5.39], [9.927, 4.241, 7.561], [1.383, 6.337, 7.295], [9.266, 8.681, 7.985], [9.189, 9.754, 5.058], [5.832, 10.746, 0.518], [5.409, 3.738, 1.262], [8.376, 4.664, 2.597], [2.615, 2.123, 0.66]], "In": [[3.651, 9.218, 2.78], [3.1, 5.909, 2.386], [3.025, 2.752, 4.217], [8.995, 6.496, 5.272], [1.967, 8.21, 0.028], [5.415, 2.802, 9.174], [6.119, 5.519, 4.298], [6.437, 8.506, 5.471], [5.511, 7.014, 0.388], [0.952, 4.983, 10.209], [0.752, 0.149, 2.723], [7.331, 3.005, 5.725], [4.129, 10.447, 5.792], [10.555, 1.492, 5.786], [10.385, 0.547, 9.966], [0.384, 3.608, 2.55], [0.291, 7.286, 2.578], [6.993, 6.066, 8.218], [4.994, 9.253, 8.486]], "O": [[1.508, 9.162, 1.957], [8.681, 0.444, 6.18], [10.2, 8.013, 4.371], [2.933, 5.573, 6.465], [8.771, 7.201, 8.922], [2.6, 9.854, 4.466], [1.405, 6.622, 9.088], [8.996, 3.181, 1.61], [1.983, 7.293, 3.994], [2.091, 4.433, 3.502], [3.01, 0.143, 7.486], [8.116, 4.695, 4.535], [2.017, 7.975, 6.541], [10.041, 5.429, 2.896], [1.441, 6.418, 1.061], [8.359, 4.476, 8.497], [6.415, 9.054, 0.998], [6.915, 6.45, 6.177], [9.681, 5.069, 10.708], [5.458, 9.866, 4.028], [10.031, 0.495, 1.271], [8.42, 8.511, 6.247], [5.353, 4.842, 8.425], [8.469, 10.08, 3.302], [6.855, 1.073, 1.584], [5.351, 4.018, 5.541], [10.307, 1.944, 3.616], [5.859, 0.273, 9.506], [6.157, 10.16, 6.988], [0.744, 3.77, 8.406], [4.524, 8.307, 6.284], [8.847, 1.901, 9.488], [5.896, 7.562, 9.23], [6.582, 4.673, 2.446], [7.504, 6.67, 0.997], [1.701, 2.334, 5.898], [7.298, 1.836, 3.991], [4.46, 6.666, 3.929], [10.759, 9.019, 7.023], [10.485, 5.817, 6.672], [9.358, 3.077, 6.313], [2.088, 1.685, 2.442], [3.68, 2.954, 7.927], [0.524, 9.402, 9.772], [9.646, 8.049, 1.177], [0.406, 0.747, 7.821], [4.318, 2.526, 0.14], [1.75, 1.354, 9.972], [3.78, 7.839, 1.264], [6.603, 2.199, 7.522], [1.476, 3.605, 0.782], [4.388, 0.12, 1.716], [0.138, 10.406, 4.717], [6.7, 3.62, 10.648], [8.684, 10.077, 9.005], [7.414, 7.444, 3.802], [3.117, 8.901, 9.215], [4.664, 2.872, 2.757], [4.426, 5.289, 0.903], [4.469, 1.455, 4.916]], "Sn": [[1.569, 9.64, 8.065], [8.647, 1.341, 2.496], [7.603, 0.582, 7.992], [7.902, 8.456, 2.15], [1.947, 2.051, 7.97], [5.534, 1.102, 3.23]]}}, "structure_relaxed_by_dft": {"cubic_cell_side_angstrom": 10.77, "positions_angstrom": {"Ga": [[9.011, 6.764, 10.659], [8.517, 3.561, 10.257], [1.071, 8.749, 5.064], [4.175, 4.511, 7.074], [3.328, 7.063, 5.39], [9.971, 4.275, 7.59], [1.308, 6.441, 7.34], [9.213, 8.659, 7.931], [9.114, 9.78, 5.031], [5.772, 10.745, 0.468], [5.424, 3.745, 1.238], [8.372, 4.555, 2.641], [2.667, 2.096, 0.709]], "In": [[3.637, 9.182, 2.773], [3.126, 5.905, 2.369], [3.242, 2.963, 4.409], [8.961, 6.429, 5.204], [1.925, 8.198, 0.044], [5.452, 2.821, 9.141], [6.046, 5.375, 4.327], [6.382, 8.428, 5.39], [5.474, 7.007, 0.321], [0.994, 4.973, 10.245], [0.809, 0.155, 2.723], [7.649, 2.727, 5.697], [4.108, 10.441, 5.762], [10.687, 1.465, 5.765], [10.359, 0.532, 9.946], [0.493, 3.555, 2.624], [0.27, 7.242, 2.617], [7.018, 6.049, 8.181], [4.939, 9.222, 8.412]], "O": [[1.5, 9.128, 1.963], [8.629, 0.563, 6.139], [10.161, 7.99, 4.381], [2.816, 5.638, 6.546], [8.767, 7.172, 8.881], [2.564, 9.877, 4.445], [1.345, 6.665, 9.143], [8.982, 3.137, 1.566], [1.968, 7.304, 4.029], [2.138, 4.479, 3.549], [3.027, 0.141, 7.49], [8.038, 4.547, 4.586], [2.009, 8.049, 6.578], [10.016, 5.366, 3.003], [1.424, 6.4, 1.105], [8.371, 4.446, 8.477], [6.359, 9.048, 0.972], [6.885, 6.387, 6.127], [9.701, 5.05, 10.709], [5.433, 9.805, 3.961], [10.051, 0.451, 1.263], [8.342, 8.533, 6.206], [5.363, 4.86, 8.398], [8.415, 10.046, 3.263], [6.839, 1.052, 1.525], [4.854, 4.079, 5.429], [10.259, 1.938, 3.619], [5.837, 0.302, 9.433], [6.133, 10.142, 6.939], [0.789, 3.784, 8.45], [4.499, 8.287, 6.272], [8.822, 1.878, 9.482], [5.887, 7.56, 9.152], [6.585, 4.726, 2.42], [7.463, 6.684, 0.905], [1.819, 2.341, 5.943], [7.293, 1.819, 3.891], [4.478, 6.691, 3.929], [10.703, 9.066, 6.987], [10.419, 5.885, 6.692], [9.594, 3.114, 6.271], [2.086, 1.731, 2.487], [3.671, 2.987, 8.013], [0.496, 9.385, 9.748], [9.632, 8.008, 1.192], [0.426, 0.752, 7.811], [4.37, 2.475, 0.132], [1.751, 1.345, 9.998], [3.761, 7.807, 1.252], [6.633, 2.235, 7.447], [1.563, 3.624, 0.831], [4.323, 0.125, 1.676], [0.098, 10.395, 4.689], [6.712, 3.651, 10.61], [8.648, 10.052, 8.975], [7.422, 7.373, 3.763], [3.102, 8.906, 9.24], [4.691, 2.884, 2.743], [4.407, 5.272, 0.849], [4.549, 1.426, 4.897]], "Sn": [[1.561, 9.633, 8.058], [8.645, 1.293, 2.43], [7.522, 0.557, 8.001], [7.851, 8.41, 2.108], [1.968, 2.048, 8.022], [5.51, 1.082, 3.173]]}}, "run_times": ["r²SCAN response to a field in our DFT code, 4 runs (98 atoms): 26 to 28 s each on one H100."]}